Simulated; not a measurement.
{"formula": "Pr3NbO7", "space_group": "Cmcm", "property": "band gap", "method": {"name": "HSE06, without phonons or spin–orbit coupling", "program": "our DFT code"}, "notes": ["Real 4f levels can lie within the gap, and absorb light below it.", "Coordinates of k are in the reciprocal axes of the conventional cell.", "The remaining notes are on the crystal's structure and ground state.", "Pr is calculated as trivalent, with its 4f electrons held in the core, so their moment and levels are left out. Its PAW file is pslibrary's, regenerated with an added f projector that was set by agreement with VASP.", "Pr's filled 4f level can really lie above the anions' bands, and narrow the gap greatly. Pr₂O₃'s measured optical gap is 3.9 eV (quoted by Boust et al., arXiv:2110.00400), while in our test HSE06 gave 5.3 with Pr's 4f shell frozen."], "structure": {"cell": {"a": 11.085, "b": 7.532, "c": 7.723}, "sites": [["Pr", "4a", 0, 0, 0], ["Pr", "8g", 0.2245, 0.3009, 0.25], ["Nb", "4b", 0, 0.5, 0], ["O", "4c", 0, 0.4304, 0.25], ["O", "8g", 0.1307, 0.0248, 0.25], ["O", "16h", 0.1253, 0.3147, 0.536]], "relaxed_in": "r²SCAN", "starting_structure": "a calculated one from the Materials Project"}, "values": {"band_gap_eV": 4.29, "gap_type": "indirect, but nearly direct", "valence_top_at": "zone-boundary point k = (1, 0, 0)", "conduction_bottom_at": "zone-boundary point k = (0.5, 0.5, 0)", "least_direct_gap_eV": 4.32, "least_direct_gap_at": "zone-boundary point k = (1, 0, 0)"}, "ground_state": {"method": "r²SCAN", "program": "our DFT code", "energy_above_hull_meV_per_atom": 0, "band_gap_eV": 3.29, "magnetic_order_without_4f_moments": "none"}, "notes_on_the_results": {"on_the_method": {"known_error": "In our tests on 35 oxides of early transition metals to which it gave over 4 eV, HSE06's gap was always wider than the measured one, mostly an edge of absorption, by 1.0 eV on average."}}, "run_times": {"this_property": ["Our DFT code, HSE06 single point with band energies (22 atoms, 3×3×3 k-mesh, bands at 7 k-points): 3.8 min on 16 vCPUs (AMD EPYC)."]}}